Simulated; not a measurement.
{"formula": "Cr3PtN", "space_group": "P-4m2", "property": "phonon-limited electrical resistivity", "method": {"name": "An attempt at harmonic phonons and their coupling to each spin's electrons by linear response in PBEsol, without spin–orbit coupling, and then at the Boltzmann equation with the spins held as they came out, whose result our own script scales to the converged plasma energies", "program": "dft"}, "notes": ["Magnons and disorder of the spins are left out. They add to the resistivity and mix the two spins' currents, the more so the nearer the ordering temperature is, which isn't calculated here. Spin–orbit coupling, which mixes the spins, is left out too, and may matter with Pt.", "These numbers are for spins that are held in order, which can itself make directions differ. If the real crystal orders only below 300 K, or not at all, then at 300 K its current isn't polarised, and any disordered moments may scatter more than the phonons do.", "It's in PBEsol since we don't run r²SCAN's linear response on magnets.", "The remaining notes are on the crystal's structure and ground state.", "A non-collinear magnetic order, of which none was calculated, may be lower.", "r²SCAN can give a metal moments that are too large, or that the real one lacks, and can choose the wrong order.", "r²SCAN puts the magnetic metals Cr, Fe and Co too low in energy beside many of their compounds, so this crystal's energy above the hull may be too high."], "caution": "Some of these results are doubtful; see the notes after them.", "values": {"resistivity_300K_microohm_cm": null}, "structure": {"cell": {"a": 3.926, "c": 4.015}, "sites": [["Cr", "1a", 0, 0, 0], ["Cr", "2g", 0, 0.5, 0.473], ["Pt", "1b", 0.5, 0.5, 0], ["N", "1d", 0, 0, 0.5]], "relaxed_in": "r²SCAN", "starting_structure": "a calculated one from the Materials Project"}, "ground_state": {"method": "r²SCAN", "program": "dft", "energy_above_hull_meV_per_atom": 18, "magnetic_order": "antiferromagnetic"}, "notes_on_the_results": {"notes": ["No value is given. PBEsol loses or turns 63% of its moments, so the response would be of another state than the ground state's. Either state may be the real one.", "The run's numbers follow all the same. They may be far off.", "The DFT code relaxed the crystal again in PBEsol, starting from the ground state's magnetic order, where its volume is 10.8% smaller. The moments within its atoms' spheres are 63% below the ground state's. Linear response gave its harmonic phonons and their coupling to each spin's electrons, on a mesh that stands for a supercell 11 Å wide.", "With the spins held as they came out, the Boltzmann equation gives a perfect crystal 224 μΩ cm from phonons at 300 K, as the inverse of its mean conductivity. It is 212 in the plane of a and b, and 252 along c. The mean free path, weighted by the current, is 0.825 nm. That is so short that a real crystal's resistivity would begin to saturate.", "Carriers, in PBEsol: those of each spin have a plasma energy of 1.98 eV and 0.79 states per eV per atom, with λ = 1.99 and λ_tr = 1.78. λ_tr counts each collision by how much it turns the current.", "The two spins conduct alike along every direction, so the current isn't polarised.", "By Drude's formula, the resistivity is scaled from the plasma energies on the Fermi surface's mesh to the converged ones. On half as many points along each axis of that mesh, it differs by up to 5%. For a spin that carries much of the current, the density of states on the mesh for the Fermi surface is 5% below the converged one, so λ is probably about as much too low. The phonons' own mesh wasn't refined. At q = (0.5, 0, 0), q = (0.5, 0, 0.25), q = (0.5, 0.5, 0) and q = (0.5, 0.5, 0.25) in the reciprocal axes of the cell that is given, where a distortion would double the magnetic cell, the phonons are merely interpolated, so an instability there could be missed.", "The remaining notes are on the crystal's structure and ground state.", "The crystal's relaxation began in space group Pm-3m with 5 atoms in the primitive cell, and didn't keep that symmetry."], "on_the_method": {"known_error": "It leaves out magnons and disorder of the spins, and in our tests it gave 0.24 to 0.79 times the measured resistivities of seven magnets that are ordered at 300 K, and Fe's current a polarisation of 21%, against 77% measured in a film (arXiv:2412.20531). Those runs had passed the checks that this one failed."}}, "run_times": {"this_property": ["PBEsol single point, 2 runs (10 atoms, spin-polarised): 8 s (64 k-points) and 33 s (810 k-points) on 4 vCPUs (Intel Xeon).", "PBEsol relaxation (10 atoms, 294 k-points, spin-polarised, 12 steps): 23 s on 16 vCPUs (Intel Xeon).", "PBEsol DFPT electron–phonon coupling with its ground state and Boltzmann resistivity (10 atoms, 486 k-points, 18-point q-mesh, 9,216-point fine k- and q-mesh, spin-polarised): 1.7 h on 60 vCPUs (Intel Xeon).", "Together these used 102 vCPU-hours."]}}